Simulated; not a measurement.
{"formula": "Hg3ZrS2Cl6", "space_group": "P2_1/c", "property": "spin–orbit splittings at the band edges", "method": {"name": "r²SCAN with spin–orbit coupling", "program": "dft", "known_error": "In our tests on 11 semiconductors with no atom heavier than tellurium, r²SCAN's split-off energies were typically 5% under the measured ones (in Carrier and Wei, arXiv:cond-mat/0403409), while its gaps are usually too narrow, and its spin splittings have had only one test against measurement (Sakano et al., arXiv:1205.3005)."}, "notes": ["The bands, and so the gap, were made self-consistent with spin–orbit coupling, with no atom moved.", "The crystal has an inversion, which with time reversal keeps every level twofold, so no band's spins are split.", "Coordinates of k are in the reciprocal axes of the conventional cell.", "The remaining notes are on the crystal's structure and ground state.", "The gap of a halide in r²SCAN+rVV10 is typically 25 to 35% too narrow, by our tests."], "values": {"r²SCAN_gap_without_the_coupling_eV": 3.13, "r²SCAN_gap_with_the_coupling_eV": 3.11, "valence_top_at": "near k = (0.08, 0, −0.25)", "conduction_bottom_at": "zone-boundary point k = (0.5, 0.5, −0.5)", "valence_spin_splitting_meV": 0, "valence_spin_splitting_coefficient_α_eV_Å": 0, "conduction_spin_splitting_meV": 0, "conduction_spin_splitting_coefficient_α_eV_Å": 0}, "structure": {"cell": {"a": 6.546, "b": 7.337, "c": 12.95, "beta": 92.29}, "sites": [["Hg", "2a", 0, 0, 0], ["Hg", "4e", 0.0081, 0.1971, 0.2631], ["Zr", "2d", 0.5, 0, 0.5], ["S", "4e", 0.1633, 0.5435, 0.6688], ["Cl", "4e", 0.1738, 0.6432, 0.9397], ["Cl", "4e", 0.3544, 0.0548, 0.6702], ["Cl", "4e", 0.3697, 0.2049, 0.9342]], "relaxed_in": "r²SCAN+rVV10", "starting_structure": "a measured one from the Crystallography Open Database"}, "ground_state": {"method": "r²SCAN+rVV10", "program": "dft", "energy_above_hull_meV_per_atom": 0, "magnetic_order": "none"}, "notes_on_the_results": {"notes": ["Without the coupling, neither edge is a threefold level that lies clear of the other bands, so no split-off energy is given."]}, "run_times": {"this_property": ["r²SCAN single point, 2 runs (24 atoms): 12 s (18 k-points) and 25 s (64 k-points) on 4 vCPUs (AMD EPYC 9R45).", "r²SCAN single point with band energies, 3 runs (24 atoms, 18 k-points): from 40 s (bands at 58 k-points) to 89 s (bands at 15 k-points) on 4 vCPUs, summing to 3.0 min.", "r²SCAN+SOC single point with band energies (24 atoms, 18 k-points, with a search for the band edges over many further k-points): 49 s on 16 vCPUs (AMD EPYC).", "Together these used 27 vCPU-minutes."]}}